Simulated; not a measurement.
{"formula": "KSrVCl6", "space_group": "P-31c", "property": "effective masses", "method": {"name": "r²SCAN+U+rVV10 without spin–orbit coupling or phonons, as the bare bands' conductivity masses, averaged over each edge's carriers at 300 K", "program": "The DFT code and BoltzTraP2 26.3.1"}, "notes": ["A carrier's mass is the harmonic mean over directions.", "The distance to the next band is the least at one k-point, among the states within 0.1 eV of the edge.", "A density-of-states mass is that of one band with both spins which would hold as many carriers.", "The moments are held in their order, which a real crystal may have lost at 300 K. Another order, even of nearly the same energy, can halve or double a heavy mass.", "These masses can depend strongly on the U, and with the same U two codes differed by a quarter in one of our tests. Real carriers in such a crystal may hop as small polarons, which are left out.", "The remaining notes are on the crystal's structure and ground state.", "In our tests on five chlorides and bromides, the gap in r²SCAN with a U was up to 1.5 eV too narrow.", "r²SCAN+U+rVV10 can choose the wrong magnetic order, or give one to a crystal that really has none."], "caution": "Some of these results are doubtful; see the notes after them.", "values": {"electron_mass_mₑ": 12, "electron_masses_by_direction_mₑ": {"in the ab plane": 12, "along c": 12}, "electron_density_of_states_mass_mₑ": 4.3, "effective_density_of_conduction_states_at_300_K_per_cm3": 2.2e+20, "conduction_bottom_at": "Γ", "distance_to_the_next_conduction_band_of_its_spin_eV": 0.0, "distance_to_the_conduction_bottom_of_the_other_spin_eV": 1.22, "hole_mass_mₑ": 20, "hole_masses_by_direction_mₑ": {"in the ab plane": 16, "along c": 38}, "hole_density_of_states_mass_mₑ": 11, "effective_density_of_valence_states_at_300_K_per_cm3": 8.8e+20, "valence_top_at": "M", "distance_to_the_next_valence_band_of_its_spin_eV": 0.0, "distance_to_the_valence_top_of_the_other_spin_eV": 0.91}, "structure": {"cell": {"a": 7.02, "c": 12.213}, "sites": [["K", "2b", 0, 0, 0], ["Sr", "2c", "1/3", "2/3", 0.25], ["V", "2d", "2/3", "1/3", 0.25], ["Cl", "12i", 0.0515, 0.3911, 0.636]], "relaxed_in": "r²SCAN+U+rVV10 (U = 1 eV on V)", "starting_structure": "a calculated one from the Alexandria database"}, "ground_state": {"method": "r²SCAN+U+rVV10", "program": "dft", "energy_above_hull_meV_per_atom": 49, "magnetic_order": "ferromagnetic", "kind_of_order_is_decided_in_this_method": false}, "notes_on_the_results": {"notes": ["The gap of these bands, 1.60 eV, is well under HSE06's, 3.07, but HSE06 can overstate the gaps of such compounds, so either may be the nearer.", "The remaining notes are on the crystal's structure and ground state.", "The magnetic order is undecided, since the lowest states are too close to rank with confidence. The spins lie 7.0 Å or more apart and hardly couple, so they would be paramagnetic at all but the lowest temperatures.", "The gap depends on the order: in r²SCAN+U+rVV10 and on the same k-points, another state, with opposed spins and no net moment, has a gap that is 0.09 eV wider."], "on_the_method": {"known_error": "We have no test on magnets or on bands as narrow as its electrons' and holes', whose masses depend strongly on the functional and the U, and whose real carriers often hop as small polarons."}}, "run_times": {"this_property": ["r²SCAN+U+rVV10 single point with band energies, 4 runs (18 atoms, 108 k-points, spin-polarised): from 35 s (bands at 52 k-points) to 72 s (bands at 320 k-points) on 16 vCPUs, summing to 3.2 min.", "BoltzTraP2, band interpolation and Boltzmann transport (18 atoms, 6 bands, 36 irreducible k-points): 3 s on 4 vCPUs (Intel Xeon).", "Together these used 51 vCPU-minutes."]}}